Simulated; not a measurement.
{"formula": "Hf2ON2", "space_group": "P1", "property": "spin–orbit splittings at the band edges", "method": {"name": "r²SCAN with spin–orbit coupling", "program": "dft", "known_error": "In our tests on 11 semiconductors with no atom heavier than tellurium, r²SCAN's split-off energies were typically 5% under the measured ones (in Carrier and Wei, arXiv:cond-mat/0403409), while its gaps are usually too narrow, and its spin splittings have had only one test against measurement (Sakano et al., arXiv:1205.3005)."}, "notes": ["The bands, and so the gap, were made self-consistent with spin–orbit coupling, with no atom moved.", "Coordinates of k are in the reciprocal axes of the conventional cell.", "The remaining notes are on the crystal's structure and ground state.", "The gap in r²SCAN is typically 20 to 30% too narrow, by our tests."], "structure": {"cell": {"a": 8.684, "b": 8.697, "c": 8.715, "alpha": 109.47, "beta": 109.41, "gamma": 109.33}, "sites": [["Hf", "1a", 0, 0, 0], ["Hf", "1a", 0, 0.4886, 0.4977], ["Hf", "1a", 0.0416, 0.7482, 0.2729], ["Hf", "1a", 0.2101, 0.4549, 0.2372], ["Hf", "1a", 0.2378, 0.7639, 0.0168], ["Hf", "1a", 0.2464, 0.2767, 0.5192], ["Hf", "1a", 0.2746, 0.0185, 0.7234], ["Hf", "1a", 0.4671, 0.2469, 0.2112], ["Hf", "1a", 0.4857, 0.4872, 0.9688], ["Hf", "1a", 0.4917, 0.9795, 0.4898], ["Hf", "1a", 0.5259, 0.7382, 0.7748], ["Hf", "1a", 0.7128, 0.955, 0.2414], ["Hf", "1a", 0.7489, 0.1961, 0.9528], ["Hf", "1a", 0.7543, 0.7077, 0.4564], ["Hf", "1a", 0.7824, 0.5264, 0.7389], ["Hf", "1a", 0.965, 0.2356, 0.699], ["O", "1a", 0.2325, 0.9787, 0.9442], ["O", "1a", 0.4636, 0.5006, 0.2222], ["O", "1a", 0.5094, 0.0379, 0.2582], ["O", "1a", 0.5483, 0.2687, 0.0082], ["O", "1a", 0.7207, 0.2625, 0.7227], ["O", "1a", 0.7625, 0.765, 0.7149], ["O", "1a", 0.7655, 0.7225, 0.2139], ["O", "1a", 0.9462, 0.4549, 0.2119], ["N", "1a", 0.0031, 0.2292, 0.9536], ["N", "1a", 0.0282, 0.765, 0.5332], ["N", "1a", 0.0411, 0.5217, 0.7608], ["N", "1a", 0.2264, 0.2511, 0.7637], ["N", "1a", 0.2422, 0.2182, 0.2574], ["N", "1a", 0.2584, 0.023, 0.4715], ["N", "1a", 0.2686, 0.5393, 0.5186], ["N", "1a", 0.2712, 0.7156, 0.2478], ["N", "1a", 0.4523, 0.7173, 0.9789], ["N", "1a", 0.4898, 0.952, 0.7183], ["N", "1a", 0.5345, 0.4809, 0.7518], ["N", "1a", 0.719, 0.4439, 0.4538], ["N", "1a", 0.7319, 0.9516, 0.4963], ["N", "1a", 0.7718, 0.001, 0.0339], ["N", "1a", 0.9604, 0.216, 0.4377], ["N", "1a", 0.9822, 0.7543, 0.0218]], "relaxed_in": "r²SCAN", "starting_structure": "a calculated one from the Materials Project"}, "values": {"r²SCAN_gap_without_the_coupling_eV": 2.32, "r²SCAN_gap_with_the_coupling_eV": 2.3, "valence_top_at": "near k = (−0.33, 0.35, 0.25)", "conduction_bottom_at": "Γ", "valence_spin_splitting_meV": 24, "conduction_spin_splitting_meV": 0, "conduction_spin_splitting_coefficient_α_eV_Å": 0.07}, "ground_state": {"method": "r²SCAN", "program": "dft", "energy_above_hull_meV_per_atom": 2, "magnetic_order": "none"}, "notes_on_the_results": {"notes": ["Without the coupling, neither edge is a threefold level that lies clear of the other bands, so no split-off energy is given.", "Spins at the valence edge: the band's two branches lie 24 meV apart, with their spins roughly along [0 3 2]. The edge is a valley away from the k-points at which time reversal makes them meet, so it has no linear coefficient. Of such points the band comes nearest to the edge at the zone-boundary point k = (0.5, −0.5, 0.5), 61 meV lower, near which its branches part by 2αk, with α of 0.13 eV Å roughly along [1 2 2], 0.11 roughly along [3 2 −1], and next to nothing at right angles to both.", "Spins at the conduction edge: the band's two branches lie within 1 meV of each other. Near Γ they part by 2αk, with a linear coefficient α of 0.07 eV Å roughly along [1 1 2], under 0.05 roughly along [3 1 0], and next to nothing at right angles to both. The spins mix Rashba's pattern with a radial one. Their component along any one axis makes up at most 81% of their squared length, with each direction of k weighted by its splitting squared. Rashba's pattern makes up 46% of the spins' squared length, with the same weights."]}, "run_times": {"this_property": ["r²SCAN+SOC single point with band energies (40 atoms, 3×3×3 k-mesh, with a search for the band edges over many further k-points): 11 min on 16 vCPUs (Intel Xeon)."]}}